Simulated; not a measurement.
{"formula": "TbCuSi", "space_group": "P6_3/mmc", "property": "band gap", "method": {"name": "HSE06, without phonons or spin–orbit coupling", "program": "our DFT code", "known_error": "In our tests HSE06 closed several narrow gaps, of up to 0.3 eV, and an optical one of 0.75 eV. A zero can also be false where the real crystal has a lower symmetry."}, "notes": ["The remaining notes are on the crystal's structure and ground state.", "Tb is calculated as trivalent, with its 4f electrons held in the core, so their moment and levels are left out. Its PAW file is pslibrary's, regenerated with an added f projector that was set by agreement with VASP."], "caution": "The crystal's structure or ground state is in some doubt; see the notes after the results.", "structure": {"cell": {"a": 4.114, "c": 7.636}, "sites": [["Tb", "2a", 0, 0, 0], ["Cu", "2c", "1/3", "2/3", 0.25], ["Si", "2d", "1/3", "2/3", 0.75]], "relaxed_in": "r²SCAN", "starting_structure": "a calculated one from the Materials Project"}, "values": {"band_gap_eV": 0.0}, "ground_state": {"method": "r²SCAN", "program": "our DFT code", "energy_above_hull_meV_per_atom": 0, "band_gap_eV": 0.0, "magnetic_order_without_4f_moments": "none"}, "notes_on_the_results": {"notes": ["The remaining notes are on the crystal's structure and ground state.", "Learned potentials relaxed some other structures of this formula and put them higher, and DFT didn't calculate them, so one may still be lower."]}, "run_times": {"this_property": ["Our DFT code, HSE06 single point with band energies (6 atoms, 196 k-points, bands at 4 k-points): 62 s on 16 vCPUs (AMD EPYC)."]}}